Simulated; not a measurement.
{"step": "CH2C* → CH2* + C*", "face": "W(110)", "about": "Part of a network of reactions for the thermal atomic layer deposition of W on itself. The slab was cut from the crystal at rev-vdW-DF2's lattice (a = 3.172 Å), and is 6.7 Å thick, with its lowest 50% of atoms held. In rev-vdW-DF2's tests of this slab with Cl, CO and an adatom, a finer k-mesh than the energies' moved an energy of adsorption by up to 0.04 eV (2.1%), a wider cell (where the site was the same) by 0.010 eV (0.5%), and more held layers by 0.02 eV (0.8%), where the percentages are of those energies' mean size.", "method": "Plane-wave PAW DFT in our DFT code. rev-vdW-DF2 made the structures and vibrations, from starts that learned potentials proposed, and r²SCAN+rVV10, optB88-vdW and RPBE are single points on those structures. optB88-vdW is close kin to rev-vdW-DF2, so their agreement shows little, and RPBE has no dispersion, so it binds large fragments too weakly. A star marks what is adsorbed. Each fragment is alone in its cell on a clean face, where a film that grows is crowded and rough. Energies are electronic, with no zero-point energy unless they say so. The slab is W64, with its lowest 32 atoms held, in a cell of 1.14 nm² by 22.5 Å, with a dipole correction. Its k-mesh is 3×3 for structures and 3×3 for energies, which are extrapolated from a Gaussian smearing of 0.2 eV. Each energy had a search for lower electronic states. rev-vdW-DF2's also tested for a magnet, and the other methods have spin only where it found one. Wavenumbers are with the slab held still, so by the reduced mass the stretch of a bond to one of its atoms is too low, by up to about half where that atom is much the lighter. Reactants and products are each at their lowest found, and apart, from runs that aren't among those timed here. Atoms count as bonded within 1.22 times the sum of their covalent radii plus 0.1 Å, and hollows of different stacking aren't told apart.", "search": "The learned potential PET-MAD began 18 scans and 40 guesses with the bonds half made, and refined the lowest, which it also tried at 24 other places. Another learned potential climbed from 32 copies of the lowest tops. DFT tried 3 of the lowest paths, and a lower one may exist. Moves between sites and conformers are taken to be faster than the step. One calculator jumped between all these structures, which is the likely cause of any warning on its trajectory's energy.", "known_errors": ["Against 15 barriers of small molecules on Ru, Rh, Ir and NiAl, derived from measurements (three are those of functionals that match molecular beams, one of them RPBE), the mean absolute error was 0.41 eV (46% of the mean size) in rev-vdW-DF2, 0.50 (55%) in r²SCAN+rVV10, 0.35 (39%) in optB88-vdW and 0.16 (18%) in RPBE. On average rev-vdW-DF2 put the 7 from the gas 0.56 eV (77%) too low, the 5 splittings on the surface 0.29 eV (31%) too low and the 3 recombinations 0.28 eV (22%) too high. In rev-vdW-DF2, 29 differences between them of over 0.2 eV (0.87 on average) were 58% off, and 86% had the right sign. So rev-vdW-DF2 missed our pass mark (0.2 eV and 25%, with differences under 50% off and 85% right in sign). RPBE met it. Trends between faces are barely tested. No measured case had a halogen, a precursor or a large ligand, or was on Mo or a silicide.", "A random 162 steps were searched again on PET-MAD alone, about three times as hard and from another seed. In rev-vdW-DF2 its top was over 0.1 eV lower (about 14% of a typical barrier) in 24, and that much higher in 11. Only 10 of the lower ones were converged saddles that lead to the products, and those were at most 0.5 eV lower.", "As a test of the program alone, VASP made r²SCAN+rVV10 single points on the same structures for 1099 steps of smaller fragments without spin. Its barriers differed from our DFT code's by a mean 0.004 eV (0.6% of their mean size), and by at most 0.03."], "outcome": "The top is a saddle that was converged on DFT's forces, with a negative curvature along its mode. DFT relaxations from its two sides gave the structures before and after it. Those could stop at 0.05 eV/Å, so either may be a shelf and no true minimum.", "top_above_the_reactants_eV": {"rev-vdW-DF2": 1.21, "r²SCAN+rVV10": 1.17, "optB88-vdW": 1.25, "RPBE": 1.23, "range": "0.08 eV, 7% of their mean size (0.08 eV without RPBE)"}, "reaction_energy_eV": {"rev-vdW-DF2": -0.32, "r²SCAN+rVV10": -0.46, "optB88-vdW": -0.26, "RPBE": -0.18, "range": "0.28 eV, 92% of their mean size (0.20 eV without RPBE)", "signs": "agree"}, "rates": {"about": "By transition-state theory, at kT/h over the highest in free energy of the top and the two sides, with no tunnelling, diffusion or count of equivalent paths. Where two fragments meet, a constant is per site, and is to be multiplied by both coverages. The adsorbate's atoms vibrate harmonically on a rigid slab, with imaginary modes and those under 50 cm⁻¹ raised to that, which understates the entropy of what is loosely bound.", "°C": [200, 300, 400], "forward": {"rev-vdW-DF2_zero_point_change_to_the_top_eV": -0.08, "rev-vdW-DF2_prefactor_over_the_top_at_300_°C_per_s": "1.2e+13", "log10_rate_constant_per_s": {"rev-vdW-DF2": [1.0, 3.2, 4.7], "r²SCAN+rVV10": [1.5, 3.6, 5.0], "optB88-vdW": [0.6, 2.8, 4.4], "RPBE": [0.8, 3.0, 4.6], "range": [0.9, 0.8, 0.6], "range_without_RPBE": [0.9, 0.8, 0.6]}}, "backward": {"rev-vdW-DF2_zero_point_change_to_the_top_eV": -0.01, "rev-vdW-DF2_prefactor_over_the_top_at_300_°C_per_s": "1.1e+13", "log10_rate_constant_per_s": {"rev-vdW-DF2": [-3.1, -0.3, 1.7], "r²SCAN+rVV10": [-4.2, -1.2, 1.0], "optB88-vdW": [-2.9, -0.1, 1.9], "RPBE": [-1.8, 0.8, 2.6], "range": [2.4, 2.0, 1.6], "range_without_RPBE": [1.3, 1.1, 0.9]}}}, "in_rev-vdW-DF2": {"apart": {"CH2C*": "C to 3 W; C to 2 W", "CH2*": "C to 3 W; H to 1 W", "C*": "C to 5 W"}, "along_the_path": {"before": {"eV_against_the_top_on_the_structures_mesh": -1.22, "parting_C1–C2_Å": 1.45, "bonded": "C to 3 W; C to 2 W"}, "top": {"eV_against_the_top_on_the_structures_mesh": 0.0, "parting_C1–C2_Å": 2.0, "bonded": "C to 4 W; C to 3 W; H to 1 W"}, "after": {"eV_against_the_top_on_the_structures_mesh": -1.44, "parting_C1–C2_Å": 3.37, "bonded": "C to 4 W; C to 3 W; H to 1 W"}}, "at_the_top": {"bonds_to_the_slab_Å": {"C1–W(s)": [2.01, 2.04, 2.5, 2.6], "C2–W(s)": [2.27, 2.28, 2.41], "H4–W(s)": [2.03]}, "own_bonds_Å": {"C2–H3": 1.1, "C2–H4": 1.15}, "bader_charge_e": -1.53, "bader_charges_e": {"C1": -1.02, "C2": -0.63, "H3": 0.11, "H4": 0.01}, "work_function_eV": {"clean": 5.02, "with_it": 4.82}, "d_band_centre_of_the_bonded_atoms_when_clean_eV": 0.0, "largest_move_of_a_slab_atom_Å": 0.09, "wavenumbers_cm-1": "471i 157 272 473 477 524 578 692 781 1454 2418 3021", "structure_Å": "C1 0.00 0.00 1.23; C2 1.94 0.29 1.62; H3 1.97 0.81 2.59; H4 2.10 -0.79 1.97; W(s) -1.00 -1.32 0.04; W(s) -1.93 1.29 0.07; W(s) 1.76 -1.34 0.05; W(s) 0.80 1.35 -0.02; W(s) 3.52 1.26 0.08"}}, "run_times": ["a search for a fragment's poses with the learned potential PET-MAD (68 atoms): 74 s on 16 vCPUs (AMD EPYC).", "a search for a step's saddles with the learned potential PET-MAD (68 atoms): 474 s on 16 vCPUs (AMD EPYC).", "rev-vdW-DF2 search for a saddle and its ends in our DFT code, with the learned potential PET-MAD choosing the steps (68 atoms): 5,268 s on 16 vCPUs (Intel Xeon).", "rev-vdW-DF2 relaxation of a slab in our DFT code (64 atoms): 78 s on 16 vCPUs (Intel Xeon).", "rev-vdW-DF2 single point on a slab in our DFT code, with a search for lower electronic states, 3 runs (64 to 68 atoms): 35 to 1,303 s each on 16 vCPUs (AMD EPYC, Intel Xeon).", "r²SCAN+rVV10 single point on a slab in our DFT code, with a search for lower electronic states, 2 runs (64 to 68 atoms): 149 to 196 s each on 16 vCPUs (AMD EPYC, Intel Xeon).", "optB88-vdW single point on a slab in our DFT code, with a search for lower electronic states, 2 runs (64 to 68 atoms): 75 to 151 s each on 16 vCPUs (AMD EPYC, Intel Xeon).", "RPBE single point on a slab in our DFT code, with a search for lower electronic states, 2 runs (64 to 68 atoms): 36 to 44 s each on 16 vCPUs (AMD EPYC).", "searches for saddles and their ends with a learned potential, and not DFT (68 atoms): 8 s on one shared H100.", "rev-vdW-DF2 force constants of an adsorbate by finite differences in our DFT code (68 atoms): 1,197 s on 16 vCPUs (Intel Xeon)."]}